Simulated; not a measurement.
{"formula": "Sc5Si3", "space_group": "P6_3/mcm", "property": "a calculation that gave no result", "of": {"calculation": "a search for hops in a learned potential", "settings": {"ion": "Sc", "by": "vacancy"}}, "method": {"name": "a search for hops in a learned potential, for the crystal as relaxed in r²SCAN", "program": "UPET 0.3.1, and the DFT code"}, "caution": "The crystal's structure or ground state is in some doubt; see the notes after the results.", "structure": {"cell": {"a": 7.889, "c": 5.833}, "sites": [["Sc", "4d", "1/3", "2/3", 0], ["Sc", "6g", 0.2421, 0, 0.25], ["Si", "6g", 0.6058, 0, 0.25]], "relaxed_in": "r²SCAN", "starting_structure": "a calculated one from the Materials Project"}, "ground_state": {"method": "r²SCAN", "program": "dft", "energy_above_hull_meV_per_atom": 0, "magnetic_order": "none"}, "notes_on_the_results": {"notes": ["No barrier is given for Sc by vacancies in all three directions, since the lowest path that was found between Sc's own sites needs a hop of 3.38 Å, while Si's lie 2.72 Å from them, so that a cycle of jumps through those, which isn't tried, may be lower. So DFT had no sound path to calculate. The search ran in the learned potential PET-MAD, in a supercell of 48 atoms that repeats every 9.8 Å, with the crystal's lattice held. The vacancy and its saddles were then relaxed again in a cell of 192 atoms (16.8 Å), whose energies are given. The vacancy can rest in several forms. The lowest turned up only along one of the paths, and is at Sc1. Another, which is as low, is at Sc1. Another, which is 0.37 eV higher, is at Sc2. Energies are counted from the vacancy's lowest form. The vacancy's lowest hops are one from Sc1 to Sc1, of 2.92 Å along c, with its saddle at 1.20 eV; one from Sc1 to Sc2, of 3.38 Å, at 1.66 eV; one from Sc2 to Sc2, of 3.31 Å along ⟨1 −1 0⟩, at 1.79 eV; one from Sc2 to Sc2, of 3.49 Å along ⟨102⟩, at 2.00 eV. Of 6 candidate hops, 4 were followed to a saddle. As the potential relaxes them, without DFT, the hops that it followed to a saddle cross the crystal in all three directions at 1.66 eV, which fails a check and may be far off. That figure doesn't count as a value. Every barrier, place, length and energy here, but the perfect crystal's, comes from structures that the learned potential relaxed and DFT didn't. In the supercell the potential has 1.35 eV for the saddle that limits its own easiest path, and on the same structures, with no atom moved, a second potential, PET-OMat, has 1.40 eV.", "The remaining notes are on the crystal's structure and ground state.", "Learned potentials relaxed some other structures of this formula and put them higher, and DFT didn't calculate them, so one may still be lower."]}, "run_times": {"this_calculation": ["The learned potential PET-MAD, relaxations and nudged elastic bands for a vacancy's hops (47 atoms, at least 4 paths, minima and saddles relaxed again with 191 atoms): 1.7 min on 16 vCPUs (Intel Xeon)."]}}